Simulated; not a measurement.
{"formula": "CoPt4Cu5", "space_group": "P-1", "property": "relaxed structure and formation energy", "method": {"name": "r²SCAN", "program": "our DFT code", "known_error": "On magnetic metals in our tests, it missed measured formation enthalpies by 0.08 eV per atom and volumes by 2% on average. Its competing phases and elements may have used any of our builds. Put on one zero, their energies agreed within 0.13 meV per atom in nine of ten, but about one magnetic run in fifty ended in another state."}, "notes": ["A learned potential took the relaxation's first steps, and DFT finished it. No distortion of lower symmetry was looked for, except any that an order of spins or orbitals brings, so the crystal may be unstable against one.", "The values with spin–orbit coupling rest on a further run, with no atom moved and the spins started along c. All the others leave it out. In our tests on six compounds, our DFT code and VASP differed by 0.01 eV per atom on average in the coupling's effect on the formation energy.", "The hull is built from a list of measured and predicted phases of these elements, in the same method. Most of those were relaxed by a learned potential and then loosely by DFT, which in a few left the potential's cell as it was.", "In our tests the cohesive energies of 22 transition metals missed by 0.4 eV per atom on average, and a compound carries its elements' errors in proportion.", "The states at the Fermi level are averaged over about 0.1 eV.", "A label such as Pt1 counts that element's sites, in the structure's order.", "The formation energy is relative to ferromagnetic fcc Co (lower in r²SCAN than its usual form), fcc Pt and fcc Cu.", "Our list of phases has no other structure of this formula, so none was compared.", "r²SCAN puts the magnetic metals Cr, Fe and Co too low in energy beside many of their compounds, so one that has been made can seem unstable, most of all where that element is among its competing phases. In our tests, the formation energies of CoSb, Co₂P, Zr₂Co, HfCo₂, FeGe, FeSi and Cr₃Si lay about 0.1 to 0.2 eV per atom above measured ones, but those of Pt's alloys with Cr or Fe (CrPt₃, FePt, FePt₃ and Fe₃Pt) lay about as far below.", "r²SCAN can give a metal moments that are too large, or that the real one lacks, and can choose the wrong order."], "structure": {"cell": {"a": 4.466, "b": 5.244, "c": 6.088, "alpha": 76.49, "beta": 74.01, "gamma": 77.46}, "sites": [["Co", "1a", 0, 0, 0], ["Pt", "2i", 0.1892, 0.2982, 0.6075], ["Pt", "2i", 0.3934, 0.1035, 0.1972], ["Cu", "1c", 0, 0.5, 0], ["Cu", "2i", 0.2057, 0.7921, 0.6044], ["Cu", "2i", 0.4069, 0.5947, 0.1973]], "relaxed_in": "r²SCAN", "before_relaxation": {"source": "a calculated one from the Alexandria database", "space_group": "P-1", "cell": {"a": 4.549, "b": 5.325, "c": 6.054, "alpha": 76.56, "beta": 74.8, "gamma": 76.12}, "sites": [["Co", "1a", 0, 0, 0], ["Pt", "2i", 0.1923, 0.2983, 0.6083], ["Pt", "2i", 0.3916, 0.1033, 0.1968], ["Cu", "1c", 0, 0.5, 0], ["Cu", "2i", 0.2038, 0.7941, 0.606], ["Cu", "2i", 0.4014, 0.5968, 0.1961]]}}, "values": {"formation_energy_eV_per_atom": -0.14, "energy_above_hull_meV_per_atom": 28, "cohesive_energy_eV_per_atom": 4.83, "band_gap_eV": 0.0, "states_at_fermi_level_per_eV_per_atom": 0.53, "unenhanced_sommerfeld_coefficient_mJ_per_K2_per_mol_of_atoms": 1.25, "density_g_per_cm3": 14.61, "volume_Å3_per_atom": 13.15, "magnetic_order": "ferromagnetic", "kind_of_order_is_decided_in_this_method": true, "net_moment_μB_per_formula_unit": 2.82, "formation_energy_with_spin_orbit_eV_per_atom": -0.128, "band_gap_with_spin_orbit_eV": 0.0, "states_at_fermi_level_with_spin_orbit_per_eV_per_atom": 0.55, "dimensions_of_bonding": 3, "is_polar": false, "nearest_neighbours_Å": {"Co–Pt": 2.57, "Cu–Cu": 2.58}, "neighbours": {"Co": "6 Pt (2 at 2.57, 2 at 2.59 and 2 at 2.64 Å) and 6 Cu (2 at 2.62, 2 at 2.72 and 2 at 2.76 Å) [cuboctahedron]", "Pt1": "1 Co at 2.57 Å, 8 Cu at 2.60 to 2.69 Å and 3 Pt (1 at 2.72 and 2 at 2.77 Å) [cuboctahedron]", "Pt2": "2 Co at 2.59 and 2.64 Å, 7 Cu at 2.59 to 2.69 Å and 3 Pt (1 at 2.71 and 2 at 2.77 Å) [cuboctahedron]", "Cu1": "6 Cu (4 at 2.58 and 2 at 2.62 Å), 2 Co at 2.62 Å and 4 Pt at 2.69 Å [cuboctahedron]", "Cu2": "4 Cu at 2.58 to 2.83 Å, 7 Pt at 2.60 to 2.66 Å and 1 Co at 2.72 Å [cuboctahedron]", "Cu3": "5 Cu at 2.58 to 2.76 Å, 6 Pt at 2.59 to 2.67 Å and 1 Co at 2.76 Å [cuboctahedron]"}, "lowest_mixture_of_other_formulas": [{"formula": "PtCu", "space_group": "R-3m", "share_of_atoms": 0.6, "formation_energy_eV_per_atom": -0.184, "structure_is_from": "the Materials Project"}, {"formula": "PtCu3", "space_group": "Pm-3m", "share_of_atoms": 0.267, "formation_energy_eV_per_atom": -0.158, "structure_is_from": "the Materials Project"}, {"formula": "Co3Pt", "space_group": "P6_3/mmc", "share_of_atoms": 0.133, "formation_energy_eV_per_atom": -0.117, "structure_is_from": "the Materials Project"}], "energy_above_that_mixture_meV_per_atom": 28}, "run_times": {"relaxation_and_ground_state": ["The learned potential PET-OMat, first guess at the structure, which DFT may not use (10 atoms): 11 s on 4 vCPUs (AMD EPYC).", "Our DFT code, r²SCAN single point (10 atoms, 80 k-points, spin-polarised): 61 s on 4 vCPUs (Intel Xeon).", "Our DFT code, r²SCAN single point, 18 runs: from 9 s (10 atoms, 378 k-points, light settings) to 2.2 min (40 atoms, 108 k-points, spin-polarised, light settings) on 16 vCPUs, summing to 16 min.", "Our DFT code, r²SCAN relaxation, 2 runs (spin-polarised): 47 s (10 atoms, 288 k-points, 5 steps) and 3.3 min (20 atoms, 336 k-points, 4 steps) on 16 vCPUs.", "Our DFT code, r²SCAN single point with band energies, 2 runs (10 atoms, 672 k-points, spin-polarised): 1.9 min (bands at 430 k-points) and 2.2 min (bands at 429 k-points) on 16 vCPUs (AMD EPYC).", "Our DFT code, r²SCAN single point with density of states (10 atoms, 140 k-points, 1,120-point k-mesh for the density of states, spin-polarised): 25 s on 16 vCPUs (AMD EPYC).", "Our DFT code, r²SCAN+SOC single point with density of states (10 atoms, 140 k-points, 1,120-point k-mesh for the density of states): 2.5 min on 16 vCPUs (AMD EPYC).", "Together these used 7.2 vCPU-hours."]}}